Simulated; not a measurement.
{"formula": "FrNp3O9", "space_group": "P-1", "property": "Bader charges", "method": {"name": "r²SCAN+U (U = 1 eV on Np), with Bader's analysis of the density", "program": "our DFT code", "known_error": "In our tests on over 100 crystals, our DFT code's and VASP's mean charges of an element differed by 0.01 e in the median, and by about 0.3 e at most, in perchlorates, where our DFT code's match a calculation with all the electrons."}, "notes": ["Sites are numbered by element in the order of the structure's list, and are given only where an element's atoms differ by 0.05 e or more.", "A Bader charge is not an oxidation state: in a salt it's usually smaller, and in an alloy it also counts how the atoms share the space.", "Our own script averages the atoms' charges, and gives any maximum of the density on a bond between two like atoms of a non-metal or metalloid to those atoms.", "The values leave out spin–orbit coupling.", "The remaining notes are on the crystal's structure and ground state.", "Nearly all the compounds of Fr from which the hull is built are copies of like elements' compounds, so a missing competing phase is likelier than usual.", "The ground state's moments on neptunium are the spins alone, without the orbital moments that spin–orbit coupling brings. The real moments on neptunium, and their order, may be quite different, or they may vanish.", "With spin–orbit coupling a gap in r²SCAN+U is usually too narrow, so it needn't be nearer the real one than the gap without.", "r²SCAN+U can choose the wrong magnetic order, or give one to a crystal that really has none.", "With a U, an order of the f orbitals can distort a crystal far more than it really does."], "structure": {"cell": {"a": 4.152, "b": 7.98, "c": 8.032, "alpha": 60.75, "beta": 89.83, "gamma": 89.68}, "sites": [["Fr", "1a", 0, 0, 0], ["Np", "1e", 0.5, 0.5, 0], ["Np", "1f", 0.5, 0, 0.5], ["Np", "1h", 0.5, 0.5, 0.5], ["O", "1b", 0, 0, 0.5], ["O", "1c", 0, 0.5, 0], ["O", "1g", 0, 0.5, 0.5], ["O", "2i", 0.4946, 0.212, 0.5891], ["O", "2i", 0.4987, 0.5943, 0.1774], ["O", "2i", 0.4997, 0.1956, 0.2279]], "relaxed_in": "r²SCAN+U (U = 1 eV on Np)", "starting_structure": "a guess, made by putting other elements into another crystal's structure, with its cell estimated from like compounds, by learned potentials and a fit to DFT's volumes"}, "values": {"mean_charges_e": {"Fr": 0.93, "Np": 2.86, "O": -1.06}, "charges_of_unlike_sites_e": {"Np1": 2.9, "Np2": 2.9, "Np3": 2.77, "O1": -1.03, "O2": -1.04, "O3": -1.09, "O4": -1.08, "O5": -1.04, "O6": -1.04}, "mean_basin_volumes_Å3": {"Fr": 40.9, "Np": 14.7, "O": 16.3}}, "ground_state": {"method": "r²SCAN+U", "program": "our DFT code", "energy_above_hull_meV_per_atom": 0, "magnetic_order": "antiferromagnetic"}, "notes_on_the_results": {"notes": ["The remaining notes are on the crystal's structure and ground state.", "The crystal's structure is within 0.1 Å of space group P2/m.", "The crystal's relaxation began in space group P6/mmm with 13 atoms in the primitive cell, and didn't keep that symmetry."]}, "run_times": {"this_property": ["Our DFT code, r²SCAN+U single point with Bader charges (26 atoms, 100 k-points, spin-polarised): 2.5 min on 16 vCPUs (Intel Xeon)."]}}